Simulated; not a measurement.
{"formula": "Cd2Ge2As3P", "space_group": "C2", "property": "doping limits", "method": {"name": "r²SCAN+rVV10 supercells of the charged native defects, at one k-point, corrected for their size, and set against HSE06's band edges", "program": "VASP 6.6.1, with our DFT code for the band edges and the permittivity, and pydefect 0.10.1 for the correction", "known_error": "Where two crystals' limits differed by 0.75 eV or more, the one with the lower value had reached the higher measured carrier density in 26 of 26 p-type pairs, mostly against three oxides, and 36 of 47 n-type ones, and in wide gaps the limits can be too hopeful by 0.7 eV or more."}, "notes": ["A limit is the Fermi level at which the first of these native defects costs nothing, and says nothing of whether a dopant dissolves or is shallow."], "caution": "The crystal's structure or ground state is in some doubt; see the notes after the results.", "structure": {"cell": {"a": 12.538, "b": 5.921, "c": 5.879, "beta": 117.47}, "sites": [["Cd", "4c", 0.1205, 0, 0.8608], ["Ge", "4c", 0.1236, 0.5125, 0.3781], ["As", "2a", 0, 0.2878, 0], ["As", "4c", 0.2505, 0.2608, 0.7244], ["P", "2b", 0, 0.7225, 0.5]], "relaxed_in": "r²SCAN+rVV10", "starting_structure": "a calculated one from the Open Quantum Materials Database"}, "values": {"host_band_gap_eV": 0.82, "p_type_limit_above_valence_band_eV": -0.26, "n_type_limit_below_conduction_band_eV": -0.33, "growth_for_these_limits": "the best for each doping"}, "ground_state": {"method": "r²SCAN+rVV10", "program": "our DFT code", "energy_above_hull_meV_per_atom": 2, "magnetic_order": "none"}, "notes_on_the_results": {"notes": ["The limits are from vacancies of Cd, Ge, As and P; interstitial Cd, Ge, As and P; the antisites P on Cd, P on Ge, As on Cd, As on Ge, Cd on P, Cd on As, Ge on Cd, Cd on Ge, Ge on P and Ge on As. Net charges are in brackets, with any spin. With its electrons paired, each is taken at its usual charges, or, if it has none, at growing charges of both signs, up to one that is too great for it, and beyond 4 only as far as its ions' full charges lead. Unpaired electrons are tried where one of those states has a level for them. A listed state needn't be the defect's stable one anywhere in the gap, and at a high charge may include carriers that the host traps beside it. The supercell has 48 atoms, and its images lie 10.9 Å apart. There, at one mean-value k-point, away from Γ, VASP relaxed 132 defect structures with PBEsol, and then, with r²SCAN+rVV10, each defect's best at each charge that it held. A relaxation stops, often at its first step in the second functional, once it is predicted to gain under 4 meV more in the first or 8 meV in the second, and that gain is counted. One that runs out of steps may have up to 50 meV left. The size correction (after Kumagai and Oba) uses a static permittivity of 13.7 to 14.2 by axis, from our DFT code's perturbation theory with r²SCAN. That functional gives this crystal a direct gap of only 0.45 eV, so the permittivity is a rough one, from a coarse k-mesh that avoids the points of high symmetry.", "Aligned by the mean electrostatic potential, HSE06's valence-band top lies 0.17 eV below r²SCAN+rVV10's, and its conduction-band bottom 0.20 eV above r²SCAN+rVV10's, whose gap is 0.44 eV with the supercell's settings. The chemical potentials are bounded by the crystal's competing phases, calculated in our DFT code with r²SCAN+rVV10 at 0 K. Any lower form of its own formula is ignored. These energies put the crystal 2 meV per atom above its competing phases of other formulas, which is within the functional's error, so it is taken as level with them, which narrows the chemical potentials' range or fixes them.", "p-type limit: −0.26 eV, counted from the valence-band top into the gap, and so inside the band. Only with the Fermi level there would Ge on Cd (2+) cost nothing. By HSE06's edges that is too near the edge to tell whether p-type doping is hindered. This is with chemical potentials, counted from the elements at 0 K, of −0.16 eV for Cd, −0.10 eV for Ge, −0.14 eV for As and −0.18 eV for P, in equilibrium with solid CdGeAs₂ from the Materials Project, solid CdGeP₂ from the Materials Project, solid Cd₃As₂ from the Materials Project and solid CdP₂ from the Materials Project.", "In that growth, with the Fermi level at the valence-band top, the formation energies, in the order in which the donors would pin it, are 0.52 eV for Ge on Cd (2+), 0.47 eV for P on Ge (+), 0.56 eV for As on Ge (+), 1.83 eV for Cd on P (3+), 1.33 eV for interstitial Cd (2+), 2.13 eV for Cd on As (3+), 2.24 eV for the P vacancy (3+), 2.33 eV for As on Cd (3+), 1.60 eV for Cd on As (2+, spin 1/2), 2.57 eV for P on Cd (3+), 3.54 eV for interstitial Ge (4+), 1.79 eV for As on Cd (2+, spin 1/2), 2.79 eV for interstitial Ge (3+, spin 1/2), 1.07 eV for Ge on Cd (+, spin 1/2), 2.16 eV for P on Cd (2+, spin 1/2), 2.19 eV for interstitial Ge (2+), 3.30 eV for interstitial As (3+), 1.10 eV for Cd on As (+), 3.39 eV for interstitial P (3+), 2.70 eV for interstitial As (2+, spin 1/2), 1.35 eV for Cd on P (+), 2.93 eV for interstitial P (2+, spin 1/2), 1.57 eV for As on Cd (+), 1.70 eV for the P vacancy (+), 1.92 eV for P on Cd (+), 1.93 eV for the As vacancy (+), 2.20 eV for interstitial Cd (+, spin 1/2), 2.20 eV for interstitial P (+), 2.30 eV for interstitial As (+) and 2.92 eV for interstitial Ge (+, spin 1/2). Where a defect costs more at a greater charge, by these energies it never takes that charge with the Fermi level in the gap. Ge on Cd (2+) has 1 P at 2.43 Å and 3 As at 2.49 to 2.52 Å, where Cd had 1 P at 2.55 Å and 3 As at 2.63 Å.", "n-type limit: −0.33 eV, counted from the conduction-band bottom into the gap, and so inside the band. Only with the Fermi level there would Cd on Ge (2−) cost nothing. This is with chemical potentials, counted from the elements at 0 K, of −0.35 eV for Cd, −0.05 eV for Ge, −0.07 eV for As and −0.11 eV for P, in equilibrium with solid CdGeAs₂ from the Materials Project, solid CdGeP₂ from the Materials Project, solid GeAs₂ from the Materials Project and solid GeAs from the Materials Project.", "In that growth, with the Fermi level at the conduction-band bottom, the formation energies, in the order in which the acceptors would pin it, are 0.66 eV for Cd on Ge (2−), 0.71 eV for the Cd vacancy (2−), 0.60 eV for Ge on As (−), 2.51 eV for the Ge vacancy (4−), 0.67 eV for Ge on P (−), 2.29 eV for the As vacancy (3−), 2.30 eV for the P vacancy (3−), 2.39 eV for the Ge vacancy (3−, spin 1/2), 3.32 eV for the As vacancy (4−, spin 1/2), 1.70 eV for the P vacancy (2−, spin 1/2), 1.71 eV for the As vacancy (2−, spin 1/2), 3.07 eV for Cd on As (3−), 3.22 eV for Cd on P (3−), 1.30 eV for the As vacancy (−), 1.34 eV for the P vacancy (−), 4.87 eV for interstitial P (3−), 2.04 eV for Cd on As (−), 2.09 eV for Cd on P (−), 2.40 eV for interstitial P (−) and 2.71 eV for interstitial As (−). Where a defect costs more at a greater charge, by these energies it never takes that charge with the Fermi level in the gap. For interstitial As (3−) there is only a rough estimate from PBEsol, by which it would pin the Fermi level later. Cd on Ge (2−) has 1 P at 2.49 Å and 3 As at 2.59 Å, where Ge had 1 P at 2.34 Å and 3 As at 2.43 Å.", "The P vacancy (2+), the As vacancy (3+), the As vacancy (2+), Cd on P (5+), Cd on P (2+), Cd on P (4+), Cd on As (5+) and Cd on As (4+) are left out, since each doesn't hold that charge here, and takes electrons from the valence band or from distant atoms. Interstitial P (2−), Cd on P (2−) and Cd on As (2−) are left out, since each doesn't hold that charge here, and gives electrons to the conduction band or to distant atoms. Whether a defect holds a charge was tested only in PBEsol or r²SCAN, so a state that is left out might be held with the Fermi level between r²SCAN's band edge and HSE06's. Both limits lie beyond r²SCAN's own band edges, so such a state could pin the Fermi level sooner. A hole or an electron in a wide orbital that is made of a band's own states is taken to move with that band's edge from r²SCAN to HSE06. The formation energies above include that change, which is 0.35 eV for the P vacancy (+), 0.35 eV for the As vacancy (+), 0.35 eV for interstitial P (3+), 0.35 eV for interstitial As (3+), 0.17 eV for interstitial As (2+, spin 1/2), 0.35 eV for interstitial Ge (4+), 0.17 eV for interstitial Ge (3+, spin 1/2), 0.35 eV for P on Cd (3+), 0.17 eV for P on Cd (2+, spin 1/2), 0.35 eV for As on Cd (3+), 0.17 eV for As on Cd (2+, spin 1/2), 0.35 eV for Cd on P (3+), 0.35 eV for Cd on As (3+), 0.17 eV for Cd on As (2+, spin 1/2) and 0.17 eV for the Ge vacancy (3−, spin 1/2).", "The remaining notes are on the crystal's structure and ground state.", "In r²SCAN+rVV10, a gap as narrow as this crystal's is often half the real one, or less."]}, "run_times": {"this_property": ["Our DFT code, r²SCAN single point, 2 runs (8 atoms): 12 s (48 k-points) and 16 s (200 k-points) on 4 vCPUs (Intel Xeon 6975P-C).", "Our DFT code, r²SCAN single point with band energies, 3 runs (8 atoms): from 11 s (135 k-points, bands at 5 k-points) to 31 s (135 k-points, bands at 172 k-points) on 4 vCPUs, summing to 60 s.", "Our DFT code, HSE06 single point with band energies (8 atoms, 75 k-points, bands at 2 k-points): 69 s on 16 vCPUs (AMD EPYC).", "Our DFT code, r²SCAN DFPT permittivity and Born charges with their ground state (8 atoms, 50 k-points): 1.9 min on 16 vCPUs (AMD EPYC).", "Our DFT code, r²SCAN DFPT Γ-point phonons with their ground state (8 atoms, 50 k-points): 13 min on 16 vCPUs (AMD EPYC).", "pydefect, finite-size charge corrections, 183 runs: 2 to 4 s each on 4 vCPUs, summing to 6.4 min.", "Its runs, timed or not, include those on the perfect crystal, and any on an element, but not those behind its hull of competing phases."]}}